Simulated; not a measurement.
{"formula": "CaSO4·2H2O", "space_group": "C2/c", "property": "infrared spectrum", "method": {"name": "r²SCAN+rVV10, from the harmonic vibrations at Γ and the Born charges, with the response to a field in r²SCAN", "program": "dft", "known_error": "In our tests of r²SCAN on 200 measured infrared and Raman lines of 41 crystals, half of the frequencies were within 1.6% and nine in ten within 7%, soft ones worst, but no intensity was compared with a measurement."}, "notes": ["By symmetry, the optical modes are 17Ag + 19Bg, seen in Raman spectra alone; and 16Au + 17Bu, seen in infrared spectra alone.", "Only a few kinds of bond are examined in naming a mode's motion, so it may also stretch others.", "The lines are at their harmonic, transverse frequencies. Stability away from Γ wasn't calculated. Intensities are areas, averaged over directions and for a mole of the formula as it's written. A relative one has the largest as 100, and is null where symmetry forbids the line. Brackets give the direction of the field that is absorbed. Only the main shares of the kinetic energy are given.", "Harmonic stretches of bonds to H lie several per cent above the real ones.", "The remaining notes are on the crystal's structure and ground state.", "The gap in r²SCAN+rVV10 is typically 20 to 30% too narrow, by our tests."], "caution": "Some of these results are doubtful; see the notes after them.", "structure": {"cell": {"a": 6.224, "b": 15.019, "c": 5.647, "beta": 115.06}, "sites": [["Ca", "4e", 0, 0.1681, 0.25], ["H", "8f", 0.2366, 0.4133, 0.244], ["H", "8f", 0.2492, 0.0024, 0.5886], ["S", "4e", 0, 0.6731, 0.25], ["O", "8f", 0.0866, 0.2712, 0.5929], ["O", "8f", 0.2036, 0.3827, 0.9205], ["O", "8f", 0.2195, 0.0662, 0.5775]], "relaxed_in": "r²SCAN+rVV10", "starting_structure": "a measured one from the Crystallography Open Database"}, "values": {"infrared_active_lines": 33, "strongest_line_cm-1": 3628, "its_intensity_km_per_mol": 2466, "total_intensity_km_per_mol": 9419, "highest_polar_longitudinal_frequency_cm-1": 3688, "lines": [{"frequency_cm-1": 80, "symmetry": "Bu (⊥ b)", "relative_intensity": 0, "raman_active": false, "kinetic_energy": "O 96%", "motion": "turns SO₄ groups"}, {"frequency_cm-1": 94, "symmetry": "Bg", "relative_intensity": null, "raman_active": true, "kinetic_energy": "O 69%, Ca 18%"}, {"frequency_cm-1": 106, "symmetry": "Bu (⊥ b)", "relative_intensity": 3, "raman_active": false, "kinetic_energy": "O 87%", "motion": "shifts H₂O groups"}, {"frequency_cm-1": 112, "symmetry": "Ag", "relative_intensity": null, "raman_active": true, "kinetic_energy": "O 87%"}, {"frequency_cm-1": 119, "symmetry": "Bg", "relative_intensity": null, "raman_active": true, "kinetic_energy": "O 75%"}, {"frequency_cm-1": 120, "symmetry": "Au (∥ b)", "relative_intensity": 0, "raman_active": false, "kinetic_energy": "O 95%", "motion": "shifts H₂O groups"}, {"frequency_cm-1": 128, "symmetry": "Bg", "relative_intensity": null, "raman_active": true, "kinetic_energy": "O 86%"}, {"frequency_cm-1": 142, "symmetry": "Ag", "relative_intensity": null, "raman_active": true, "kinetic_energy": "O 51%, Ca 29%, S 17%"}, {"frequency_cm-1": 142, "symmetry": "Bg", "relative_intensity": null, "raman_active": true, "kinetic_energy": "O 83%"}, {"frequency_cm-1": 156, "symmetry": "Ag", "relative_intensity": null, "raman_active": true, "kinetic_energy": "O 83%", "motion": "shifts H₂O groups"}, {"frequency_cm-1": 171, "symmetry": "Bg", "relative_intensity": null, "raman_active": true, "kinetic_energy": "O 51%, Ca 41%"}, {"frequency_cm-1": 177, "symmetry": "Bu (⊥ b)", "relative_intensity": 2, "raman_active": false, "kinetic_energy": "O 67%, Ca 25%"}, {"frequency_cm-1": 179, "symmetry": "Bg", "relative_intensity": null, "raman_active": true, "kinetic_energy": "O 54%, Ca 36%"}, {"frequency_cm-1": 180, "symmetry": "Au (∥ b)", "relative_intensity": 1, "raman_active": false, "kinetic_energy": "O 92%", "motion": "turns SO₄ groups"}, {"frequency_cm-1": 198, "symmetry": "Ag", "relative_intensity": null, "raman_active": true, "kinetic_energy": "O 71%, Ca 16%", "motion": "shifts H₂O groups"}, {"frequency_cm-1": 201, "symmetry": "Au (∥ b)", "relative_intensity": 2, "raman_active": false, "kinetic_energy": "Ca 46%, O 44%"}, {"frequency_cm-1": 209, "symmetry": "Bu (⊥ b)", "relative_intensity": 0, "raman_active": false, "kinetic_energy": "O 78%"}, {"frequency_cm-1": 226, "symmetry": "Bg", "relative_intensity": null, "raman_active": true, "kinetic_energy": "O 54%, Ca 31%"}, {"frequency_cm-1": 226, "symmetry": "Bu (⊥ b)", "relative_intensity": 9, "raman_active": false, "kinetic_energy": "O 50%, Ca 45%"}, {"frequency_cm-1": 227, "symmetry": "Ag", "relative_intensity": null, "raman_active": true, "kinetic_energy": "O 74%, Ca 20%"}, {"frequency_cm-1": 242, "symmetry": "Au (∥ b)", "relative_intensity": 4, "raman_active": false, "kinetic_energy": "O 85%"}, {"frequency_cm-1": 244, "symmetry": "Bu (⊥ b)", "relative_intensity": 7, "raman_active": false, "kinetic_energy": "O 60%, Ca 29%"}, {"frequency_cm-1": 245, "symmetry": "Bg", "relative_intensity": null, "raman_active": true, "kinetic_energy": "O 72%, Ca 19%"}, {"frequency_cm-1": 334, "symmetry": "Bu (⊥ b)", "relative_intensity": 2, "raman_active": false, "kinetic_energy": "O 61%, Ca 31%", "motion": "shifts H₂O groups"}, {"frequency_cm-1": 335, "symmetry": "Au (∥ b)", "relative_intensity": 2, "raman_active": false, "kinetic_energy": "O 66%, Ca 23%", "motion": "shifts H₂O groups"}, {"frequency_cm-1": 348, "symmetry": "Ag", "relative_intensity": null, "raman_active": true, "kinetic_energy": "O 71%, Ca 19%", "motion": "shifts H₂O groups"}, {"frequency_cm-1": 354, "symmetry": "Bg", "relative_intensity": null, "raman_active": true, "kinetic_energy": "O 62%, Ca 31%", "motion": "shifts H₂O groups"}, {"frequency_cm-1": 411, "symmetry": "Ag", "relative_intensity": null, "raman_active": true, "kinetic_energy": "O 97%", "motion": "bends SO₄ groups"}, {"frequency_cm-1": 417, "symmetry": "Au (∥ b)", "relative_intensity": 0, "raman_active": false, "kinetic_energy": "O 89%", "motion": "bends SO₄ groups"}, {"frequency_cm-1": 433, "symmetry": "Bu (⊥ b)", "relative_intensity": 16, "raman_active": false, "kinetic_energy": "H 96%", "motion": "turns H₂O groups"}, {"frequency_cm-1": 479, "symmetry": "Bg", "relative_intensity": null, "raman_active": true, "kinetic_energy": "H 90%", "motion": "turns H₂O groups"}, {"frequency_cm-1": 485, "symmetry": "Ag", "relative_intensity": null, "raman_active": true, "kinetic_energy": "O 97%", "motion": "bends SO₄ groups"}, {"frequency_cm-1": 493, "symmetry": "Au (∥ b)", "relative_intensity": 0, "raman_active": false, "kinetic_energy": "O 78%, H 22%", "motion": "bends SO₄ groups"}, {"frequency_cm-1": 506, "symmetry": "Bu (⊥ b)", "relative_intensity": 6, "raman_active": false, "kinetic_energy": "H 86%", "motion": "turns H₂O groups"}, {"frequency_cm-1": 527, "symmetry": "Au (∥ b)", "relative_intensity": 0, "raman_active": false, "kinetic_energy": "H 65%, O 33%", "motion": "turns H₂O groups"}, {"frequency_cm-1": 573, "symmetry": "Bg", "relative_intensity": null, "raman_active": true, "kinetic_energy": "H 88%", "motion": "turns H₂O groups"}, {"frequency_cm-1": 590, "symmetry": "Au (∥ b)", "relative_intensity": 0, "raman_active": false, "kinetic_energy": "O 60%, H 23%, S 18%", "motion": "bends SO₄ groups"}, {"frequency_cm-1": 593, "symmetry": "Ag", "relative_intensity": null, "raman_active": true, "kinetic_energy": "O 54%, H 28%, S 16%", "motion": "bends SO₄ groups"}, {"frequency_cm-1": 596, "symmetry": "Bg", "relative_intensity": null, "raman_active": true, "kinetic_energy": "H 88%", "motion": "turns H₂O groups"}, {"frequency_cm-1": 598, "symmetry": "Bu (⊥ b)", "relative_intensity": 5, "raman_active": false, "kinetic_energy": "O 68%, S 21%", "motion": "bends SO₄ groups"}, {"frequency_cm-1": 600, "symmetry": "Ag", "relative_intensity": null, "raman_active": true, "kinetic_energy": "H 85%", "motion": "turns H₂O groups"}, {"frequency_cm-1": 615, "symmetry": "Au (∥ b)", "relative_intensity": 6, "raman_active": false, "kinetic_energy": "H 74%, O 23%", "motion": "turns H₂O groups"}, {"frequency_cm-1": 619, "symmetry": "Bg", "relative_intensity": null, "raman_active": true, "kinetic_energy": "O 62%, H 20%, S 18%", "motion": "bends SO₄ groups"}, {"frequency_cm-1": 640, "symmetry": "Bu (⊥ b)", "relative_intensity": 4, "raman_active": false, "kinetic_energy": "H 66%, O 24%", "motion": "turns H₂O groups"}, {"frequency_cm-1": 644, "symmetry": "Ag", "relative_intensity": null, "raman_active": true, "kinetic_energy": "H 79%, O 19%", "motion": "turns H₂O groups"}, {"frequency_cm-1": 665, "symmetry": "Bg", "relative_intensity": null, "raman_active": true, "kinetic_energy": "O 74%, S 23%", "motion": "bends SO₄ groups"}, {"frequency_cm-1": 668, "symmetry": "Bu (⊥ b)", "relative_intensity": 4, "raman_active": false, "kinetic_energy": "O 53%, H 31%, S 15%", "motion": "bends SO₄ groups"}, {"frequency_cm-1": 680, "symmetry": "Au (∥ b)", "relative_intensity": 2, "raman_active": false, "kinetic_energy": "H 92%", "motion": "turns H₂O groups"}, {"frequency_cm-1": 719, "symmetry": "Ag", "relative_intensity": null, "raman_active": true, "kinetic_energy": "H 92%", "motion": "turns H₂O groups"}, {"frequency_cm-1": 997, "symmetry": "Au (∥ b)", "relative_intensity": 0, "raman_active": false, "kinetic_energy": "O 99%", "motion": "stretches S–O symmetrically"}, {"frequency_cm-1": 1003, "symmetry": "Ag", "relative_intensity": null, "raman_active": true, "kinetic_energy": "O 99%", "motion": "stretches S–O symmetrically"}, {"frequency_cm-1": 1099, "symmetry": "Bu (⊥ b)", "relative_intensity": 36, "raman_active": false, "kinetic_energy": "O 56%, S 44%", "motion": "stretches S–O antisymmetrically"}, {"frequency_cm-1": 1102, "symmetry": "Bg", "relative_intensity": null, "raman_active": true, "kinetic_energy": "O 55%, S 45%", "motion": "stretches S–O antisymmetrically"}, {"frequency_cm-1": 1118, "symmetry": "Au (∥ b)", "relative_intensity": 38, "raman_active": false, "kinetic_energy": "O 57%, S 43%", "motion": "stretches S–O antisymmetrically"}, {"frequency_cm-1": 1138, "symmetry": "Bu (⊥ b)", "relative_intensity": 36, "raman_active": false, "kinetic_energy": "O 54%, S 45%", "motion": "stretches S–O antisymmetrically"}, {"frequency_cm-1": 1141, "symmetry": "Ag", "relative_intensity": null, "raman_active": true, "kinetic_energy": "O 56%, S 42%", "motion": "stretches S–O antisymmetrically"}, {"frequency_cm-1": 1143, "symmetry": "Bg", "relative_intensity": null, "raman_active": true, "kinetic_energy": "O 57%, S 42%", "motion": "stretches S–O antisymmetrically"}, {"frequency_cm-1": 1626, "symmetry": "Bu (⊥ b)", "relative_intensity": 6, "raman_active": false, "kinetic_energy": "H 93%", "motion": "bends H₂O groups"}, {"frequency_cm-1": 1639, "symmetry": "Ag", "relative_intensity": null, "raman_active": true, "kinetic_energy": "H 93%", "motion": "bends H₂O groups"}, {"frequency_cm-1": 1701, "symmetry": "Bg", "relative_intensity": null, "raman_active": true, "kinetic_energy": "H 94%", "motion": "bends H₂O groups"}, {"frequency_cm-1": 1705, "symmetry": "Au (∥ b)", "relative_intensity": 2, "raman_active": false, "kinetic_energy": "H 94%", "motion": "bends H₂O groups"}, {"frequency_cm-1": 3506, "symmetry": "Bg", "relative_intensity": null, "raman_active": true, "kinetic_energy": "H 96%", "motion": "stretches O–H symmetrically"}, {"frequency_cm-1": 3508, "symmetry": "Au (∥ b)", "relative_intensity": 0, "raman_active": false, "kinetic_energy": "H 96%", "motion": "stretches O–H"}, {"frequency_cm-1": 3515, "symmetry": "Bu (⊥ b)", "relative_intensity": 80, "raman_active": false, "kinetic_energy": "H 95%", "motion": "stretches O–H"}, {"frequency_cm-1": 3525, "symmetry": "Ag", "relative_intensity": null, "raman_active": true, "kinetic_energy": "H 94%", "motion": "stretches O–H"}, {"frequency_cm-1": 3573, "symmetry": "Bu (⊥ b)", "relative_intensity": 6, "raman_active": false, "kinetic_energy": "H 94%", "motion": "stretches O–H"}, {"frequency_cm-1": 3579, "symmetry": "Ag", "relative_intensity": null, "raman_active": true, "kinetic_energy": "H 94%", "motion": "stretches O–H"}, {"frequency_cm-1": 3596, "symmetry": "Bg", "relative_intensity": null, "raman_active": true, "kinetic_energy": "H 93%", "motion": "stretches O–H antisymmetrically"}, {"frequency_cm-1": 3628, "symmetry": "Au (∥ b)", "relative_intensity": 100, "raman_active": false, "kinetic_energy": "H 93%", "motion": "stretches O–H antisymmetrically"}]}, "ground_state": {"method": "r²SCAN+rVV10", "program": "dft", "energy_above_hull_meV_per_atom": 2, "magnetic_order": "none"}, "notes_on_the_results": {"notes": ["The second strongest line, at 3515 cm⁻¹, is 80% as strong as the strongest, so a small error could make them change places.", "The Born charges, as means over directions and each element's atoms, are 2.46 for Ca, 0.58 for H, 3.51 for S and −1.38 for O. A line's dipole needn't follow from the mean Born charges, since their principal values run from 0.28 to 1.09 for H and from −2.48 to −0.86 for O.", "The remaining notes are on the crystal's structure and ground state.", "Learned potentials relaxed some other structures of this formula and put them higher, and DFT didn't calculate them, so one may still be lower."]}, "run_times": {"this_property": ["r²SCAN+rVV10 finite-difference Γ-point phonons with their ground state (24 atoms, 40 k-points): 92 s on 16 vCPUs (AMD EPYC).", "r²SCAN DFPT permittivity and Born charges with their ground state (24 atoms, 40 k-points, further k-points of its own for the field's response): 13 s on 16 vCPUs (AMD EPYC).", "Together these used 28 vCPU-minutes."]}}